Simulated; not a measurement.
{"formula": "Pr2O3", "space_group": "P-3m1", "property": "relaxed structure and ground state", "method": {"name": "BEEF-vdW", "program": "VASP 6.6.1", "in_general": "The crystal is relaxed with density functional theory in VASP, a plane-wave PAW code, using BEEF-vdW, a nonlocal van der Waals functional that was trained on molecules, solids and surfaces, with spin. DFT starts from a learned potential's guess (PET-MAD or PET-OMat) where that lies near the starting structure, and from the starting structure too where the guess goes far. A few collinear magnetic orders are tried wherever a moment survives, and the relaxation keeps the starting symmetry unless such an order lowers it. All this is at 0 K, for perfectly ordered crystals, without zero-point energy, spin–orbit coupling or a Hubbard U. VASP gives the energies, forces and stresses, and our own optimiser moves the atoms and the cell, with the stress corrected for the finite cutoff.", "caveats": ["Holding 4f in the core can leave false steps in formation energy against La and Lu, which keep it in the valence. We haven't measured them in BEEF-vdW. A frozen 4f shell overstates the lanthanides' contraction. In our r²SCAN tests against measured cells, insulators' volumes were typically 2% too large with Pr or Nd and 1 to 2% too small with Dy to Tm, against 0.5% too large with Y, La or Lu.", "A structure of 1926 has it in P321. This is the accepted one, in P-3m1.", "Our PAW files hold the 4f electrons of Pr in the core, as those of a trivalent ion, so its 4f moments and levels are left out unless a method treats that shell by name."]}, "notes": ["Pr is calculated as trivalent, with its 4f electrons held in the core, so their moment and levels are left out.", "Holding 4f in the core can leave false steps in formation energy against La and Lu, which keep it in the valence. We haven't measured them in BEEF-vdW. A frozen 4f shell overstates the lanthanides' contraction. In our r²SCAN tests against measured cells, insulators' volumes were typically 2% too large with Pr or Nd and 1 to 2% too small with Dy to Tm, against 0.5% too large with Y, La or Lu."], "values": {"volume_Å3_per_atom": 16.36, "density_g_per_cm3": 6.69, "formation_energy_eV_per_atom": -3.322, "band_gap_eV": 3.81, "least_direct_gap_eV": 4.18, "magnetic_order_without_4f_moments": "none"}, "structure": {"cell": {"a": 3.909, "c": 6.181}, "sites": [["Pr", "2d", "1/3", "2/3", 0.2488], ["O", "1a", 0, 0, 0], ["O", "2d", "1/3", "2/3", 0.6449]], "relaxed_in": "BEEF-vdW", "starting_structure": "a calculated one from the Materials Project", "before_relaxation": {"space_group": "P-3m1", "cell": {"a": 3.889, "c": 6.059}, "sites": [["Pr", "2d", "1/3", "2/3", 0.2472], ["O", "1a", 0, 0, 0], ["O", "2d", "1/3", "2/3", 0.6455]]}}, "notes_on_the_results": {"notes": ["Relaxed Pr₂O₃: space group P-3m1, 5 atoms in the primitive cell, 16.36 Å³ per atom, 6.69 g/cm³", "Neighbours: Pr has 7 O (3 at 2.35, 1 at 2.45 and 3 at 2.73 Å). O1 has 6 Pr at 2.73 Å. O2 has 4 Pr (3 at 2.35 and 1 at 2.45 Å). The shortest Pr–Pr distance is 3.82 Å.", "Formation energy: −3.322 eV per atom, from double hcp Pr (space group P6_3/mmc) and O₂ molecules.", "Magnetism: no moments survive from a start with parallel spins. Pr's 4f moment is left out, since its 4f electrons are held in the core.", "Band gap (BEEF-vdW): 3.81 eV, indirect, from Γ to K. The least direct gap is 4.18 eV, at K."]}, "run_times": {"this_calculation": ["VASP, BEEF-vdW single point, 2 runs (5 atoms): 20 s (288 k-points) and 31 s (75 k-points, spin-polarised, light settings) on 16 vCPUs.", "The learned potential PET-OMat, finite-difference Hessian to precondition DFT's relaxation (5 atoms): 8 s on 4 vCPUs (AMD EPYC).", "VASP, BEEF-vdW relaxation (5 atoms, 75 k-points, 3 steps): 43 s on 16 vCPUs (AMD EPYC).", "VASP, BEEF-vdW single point with band energies (5 atoms, 144 k-points, bands at 108 k-points): 12 min on 16 vCPUs (AMD EPYC).", "Together these used 3.7 vCPU-hours."]}}